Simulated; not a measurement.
{"formula": "Ba3AgSbO6", "space_group": "R-3c", "property": "lattice thermal conductivity", "of": {"temperature_K": 600}, "method": {"name": "the phonons' Boltzmann equation with three-phonon, four-phonon and isotope scattering, and wave-like tunnelling between branches, on forces from r²SCAN", "program": "The DFT code, phono3py 4.13 and FourPhonon 1.3, with our own scripts for the force constants", "known_error": "In our tests near 300 K, some in PBEsol, crystals that were too anharmonic for this method or had imaginary modes came out at 0.3 to 4 times the measured value."}, "notes": ["The crystal is taken as perfectly ordered, and any mixing of its elements on one kind of site, as in a solid solution, would usually lower the conductivity, and greatly if their masses differ widely.", "Wavevectors q are in the reciprocal axes of the conventional cell.", "The values leave out spin–orbit coupling.", "The remaining notes are on the crystal's structure and ground state.", "r²SCAN puts Cu's and Ag's filled d levels too high, so such a compound's gap is typically 0.8 to 1.5 eV too narrow, and can close."], "caution": "Some of these results are doubtful; see the notes after them.", "structure": {"cell": {"a": 10.209, "c": 12.312}, "sites": [["Ag", "6a", 0, 0, 0.25], ["Ba", "18e", 0.3474, 0, 0.25], ["Sb", "6b", 0, 0, 0], ["O", "36f", 0.0161, 0.1686, 0.4051]], "relaxed_in": "r²SCAN", "starting_structure": "a guess, made by putting other elements into another crystal's structure, and relaxing or resizing it with learned potentials"}, "values": {"conductivity_W_per_m_K": null}, "ground_state": {"method": "r²SCAN", "program": "dft", "energy_above_hull_meV_per_atom": 0, "magnetic_order": "none"}, "notes_on_the_results": {"notes": ["The conductivity isn't settled, since at 600 K the calculated widths of its phonons are on average 8.6% of their frequencies, and we trust this perturbation theory only up to 8%. The fitted force constants give no imaginary phonon.", "The solution itself came to 1.12 W/(m K), as a mean over directions. That and the figures below may be far off, and count as no values. In our tests, crystals that were too anharmonic mostly came out at 0.4 to 0.9 times their measured conductivities, but CuI at 4 times. The force constants were fitted to the forces in 64 randomly displaced supercells, with Born charges found by perturbation theory with r²SCAN.", "By direction, the solution came to 0.98 W/(m K) in the plane of a and b, and 1.41 along c.", "The heat capacity is 2.36 MJ/(m³ K). In displacements as large as classical thermal motion's, the cubic forces are 25% of the harmonic ones. The strongest bonds set that figure, which says little of a loosely held atom. Over all the modes, most of which carry little heat, the phonons' widths are on average 8.6% of their frequencies. Four-phonon collisions make 26% of the scattering of those that carry the heat.", "Half of the heat is carried by phonons below 39 cm⁻¹, and nine tenths below 264, in a spectrum that reaches 609 and whose widest gap runs from 295 to 328. Half is carried by free paths of over 6.8 nm, in modes that hold 0.66% of the heat capacity. Half is carried by phonons that are faster than 2.0 km/s, and half by those that live longer than 2.9 ps. These medians follow whichever modes still carry the heat, so more scattering can raise them.", "By frequency, in steps of 50 cm⁻¹ from zero, the shares of the heat are 54, 20, 9, 5, 0, 2, 1, 2 and 1%, with 4% above 450. By branch, counted from the lowest at each wavevector, the first 6 carry 19, 25, 10, 0, 3 and 3%, and the other 60 together 41%.", "These are the 8 modes with the largest shares of the heat on this mesh of 375 wavevectors, each with its number of equivalent wavevectors, its frequency, speed and lifetime, and their joint share: branch 2 at q = (1/5, 0, 0), ×6, 18 cm⁻¹, 2.4 km/s, 19 ps, 5.6%; branch 2 at q = (0, 1/5, 1/5), ×6, 25 cm⁻¹, 2.8 km/s, 15 ps, 4.5%; branch 2 at q = (1/5, 0, 1/5), ×6, 26 cm⁻¹, 2.7 km/s, 15 ps, 4.4%; branch 1 at q = (1/5, 0, 0), ×6, 16 cm⁻¹, 2.0 km/s, 19 ps, 4.1%; branch 3 at q = (1/5, 0, 0), ×6, 35 cm⁻¹, 4.0 km/s, 4.2 ps, 3.5%; branch 3 at q = (0, 0, 1/5), ×2, 29 cm⁻¹, 5.2 km/s, 11 ps, 3.5%; branch 1 at q = (0, 1/5, 1/5), ×6, 19 cm⁻¹, 2.1 km/s, 15 ps, 2.8%; branch 1 at q = (1/5, 0, 1/5), ×6, 23 cm⁻¹, 2.3 km/s, 10 ps, 2.2%. The modes nearest Γ also stand for the longer waves that the mesh misses, so their shares, and those of the lowest frequencies, depend on the mesh. The four-phonon rates are sampled at random, so the lifetime and share of a mode that is scattered mostly that way can be far off.", "It would be 26% higher without four-phonon scattering, the same with one isotope of each element, and the same by relaxation times. Tunnelling between modes gives 38% of it, or 0.42 W/(m K), which is left out of the shares of the heat above. Our own correction for the longest sound waves, which phono3py's mesh samples poorly, gives 9% of the conductivity. In grains of 100 nm, whose walls scatter every phonon, it is 1.02 W/(m K), or 91% as much. That includes 0.42 W/(m K) of tunnelling, which was calculated again with the walls' scattering added to the modes' widths. Of the heat in those grains, tunnelling aside, half is carried below 58 cm⁻¹ and nine tenths below 340, and the lowest three branches carry 47%. With tunnelling, the conductivity within such a grain is 0.89 W/(m K) along a, 0.89 along b and 1.27 along c. Tunnelling isn't calculated again for the mean values without four-phonon scattering and with one isotope of each element, but is held at 0.42 W/(m K).", "By the fitted force constants, the lowest optical mode at Γ is 48 cm⁻¹, moving the atoms mostly perpendicular to c, with 93% of its kinetic energy on Ag; and the lowest mode of the waves that double the cell, at q = (1/2, 0, 1/2), is 44 cm⁻¹, moving the atoms mostly perpendicular to c, with 76% of its kinetic energy on Ag and 21% on Ba. A mode can be low because its atoms are heavy, so these shares needn't show which atom is held most loosely.", "At 600 K its phonons are strongly damped. Heat then also shifts their frequencies, which is left out, and can change the value by a third or more.", "A separate calculation of its harmonic spectrum, by frozen waves, found no imaginary mode at its own wavevectors."]}, "run_times": {"this_property": ["Drawing of randomly displaced supercells: 2 s on 4 vCPUs (AMD EPYC).", "r²SCAN single point, 68 runs: from 9 s (66 atoms, 4 k-points) to 44 s (110 atoms, 2×2×2 k-mesh) on 16 vCPUs, summing to 19 min.", "r²SCAN DFPT permittivity and Born charges with their ground state (22 atoms, 54 k-points, further k-points of its own for the field's response): 19 s on 16 vCPUs (AMD EPYC).", "phono3py and FourPhonon, phonon Boltzmann transport with three-phonon scattering and randomly sampled four-phonon processes, after a fit of force constants to given forces (22 atoms, 375 three-phonon q-points): 5.2 min on 16 vCPUs (AMD EPYC).", "Together these used 6.5 vCPU-hours."]}}